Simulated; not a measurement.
{"formula": "LiCl·H2O", "space_group": "Cmcm", "property": "lattice thermal conductivity", "of": {"temperature_K": 600}, "method": {"name": "the phonons' Boltzmann equation with three-phonon, four-phonon and isotope scattering, and wave-like tunnelling between branches, on forces from r²SCAN", "program": "The DFT code, phono3py 4.13 and FourPhonon 1.3, with our own scripts for the force constants", "known_error": "In our tests near 300 K, some in PBEsol, crystals that were too anharmonic for this method or had imaginary modes came out at 0.3 to 4 times the measured value."}, "notes": ["Wavevectors q are in the reciprocal axes of the conventional cell.", "The remaining notes are on the crystal's structure and ground state.", "The gap in r²SCAN is typically 20 to 30% too narrow, by our tests."], "caution": "Some of these results are doubtful; see the notes after them.", "structure": {"cell": {"a": 7.592, "b": 7.681, "c": 7.591}, "sites": [["Li", "4a", 0, 0, 0], ["Li", "4c", 0, 0.3197, 0.25], ["O", "8f", 0, 0.2652, 0.507], ["H", "16h", 0.1004, 0.3147, 0.5705], ["Cl", "8g", 0.2389, 0.0248, 0.25]], "relaxed_in": "r²SCAN", "starting_structure": "a measured one from the Crystallography Open Database"}, "values": {"conductivity_W_per_m_K": null}, "ground_state": {"method": "r²SCAN", "program": "dft", "energy_above_hull_meV_per_atom": 0, "magnetic_order": "none"}, "notes_on_the_results": {"notes": ["The conductivity isn't settled, since in displacements as large as thermal motion's at 600 K the cubic forces are 32.5% of the harmonic ones, and we trust force constants of the lattice at rest only up to 30%. The fitted force constants give no imaginary phonon.", "Its phonons' widths are on average 65.1% of their frequencies, counting none as over 100%, where we trust this perturbation theory only up to 8%. Without four-phonon scattering, whose calculated rates are unsure once they are so high, the mean width would be 14.8%. The solution itself came to 1.94 W/(m K), as a mean over directions. That and the figures below may be far off, and count as no values. In our tests, crystals that were too anharmonic mostly came out at 0.4 to 0.9 times their measured conductivities, but CuI at 4 times. The force constants were fitted to the forces in 70 randomly displaced supercells, with Born charges found by perturbation theory with r²SCAN.", "By direction, the solution came to 3.08 W/(m K) along a, 1.20 along b and 1.55 along c.", "The heat capacity is 2.89 MJ/(m³ K). In displacements as large as classical thermal motion's, the cubic forces are 33% of the harmonic ones. The strongest bonds set that figure, which says little of a loosely held atom. Over all the modes, most of which carry little heat, the phonons' widths are on average 65.1% of their frequencies, and would be 14.8% without four-phonon scattering. Four-phonon collisions make 47% of the scattering of those that carry the heat.", "Half of the heat is carried by phonons below 55 cm⁻¹, and nine tenths below 144, in a spectrum that reaches 3558 and whose widest gap runs from 1698 to 3476. Half is carried by free paths of over 2.4 nm, in modes that hold 0.48% of the heat capacity. Half is carried by phonons that are faster than 2.9 km/s, and half by those that live longer than 0.64 ps. These medians follow whichever modes still carry the heat, so more scattering can raise them. Those figures are of the mean over directions. In the worst one, half of the heat is carried by modes that hold 0.17% of the heat capacity, and the carriers' velocities have a median component that way of 2.6 km/s, and their lifetimes a median of 0.79 ps. In the best, those are 0.38%, 2.1 km/s and 0.47 ps.", "By frequency, 48% of the heat is carried below 50 cm⁻¹, and from there, in steps of 25 cm⁻¹, the shares are 24, 9, 6, 3, 1, 1, 1 and 1%, with 5% above 250. By branch, counted from the lowest at each wavevector, the first 6 carry 17, 33, 27, 3, 3 and 1%, and the other 54 together 15%.", "These are the 8 modes with the largest shares of the heat on this mesh of 250 wavevectors, each with its number of equivalent wavevectors, its frequency, speed and lifetime, and their joint share: branch 3 at q = (0, 0, 1/5), ×2, 47 cm⁻¹, 5.2 km/s, 1.9 ps, 6.8%; branch 2 at q = (0, 0, 1/5), ×2, 30 cm⁻¹, 3.3 km/s, 3.9 ps, 5.7%; branch 3 at q = (0, 1/5, 0), ×2, 42 cm⁻¹, 4.7 km/s, 1.8 ps, 5.2%; branch 2 at q = (0, 1/5, 0), ×2, 30 cm⁻¹, 3.4 km/s, 3.5 ps, 5.1%; branch 3 at q = (1/5, 0, 0), ×2, 47 cm⁻¹, 5.2 km/s, 1.1 ps, 4.0%; branch 3 at q = (0, 1/5, 1/5), ×4, 67 cm⁻¹, 5.0 km/s, 0.64 ps, 3.5%; branch 2 at q = (1/5, 0, 1/5), ×4, 38 cm⁻¹, 3.0 km/s, 1.7 ps, 3.4%; branch 2 at q = (1/5, 1/5, 1/5), ×8, 45 cm⁻¹, 2.8 km/s, 0.95 ps, 3.0%. The modes nearest Γ also stand for the longer waves that the mesh misses, so their shares, and those of the lowest frequencies, depend on the mesh. The four-phonon rates are sampled at random, so the lifetime and share of a mode that is scattered mostly that way can be far off.", "It would be 19% higher without four-phonon scattering, the same with one isotope of each element, and the same by relaxation times. Tunnelling between modes gives 89% of it, or 1.7 W/(m K), which is left out of the shares of the heat above. Our own correction for the longest sound waves, which phono3py's mesh samples poorly, gives 2% of the conductivity. In grains of 100 nm, whose walls scatter every phonon, it is 1.93 W/(m K), or 99% as much. That includes 1.7 W/(m K) of tunnelling, which was calculated again with the walls' scattering added to the modes' widths. Of the heat in those grains, tunnelling aside, half is carried below 56 cm⁻¹ and nine tenths below 155, and the lowest three branches carry 76%. With tunnelling, the conductivity within such a grain is 3.07 W/(m K) along a, 1.19 along b and 1.54 along c. Tunnelling isn't calculated again for the mean values without four-phonon scattering and with one isotope of each element, but is held at 1.7 W/(m K).", "By the fitted force constants, the lowest optical mode at Γ is 96 cm⁻¹, with 72% of its kinetic energy on Cl and 25% on O; and the lowest mode of the waves that double the cell, at q = (0, 0, 1/2), is 68 cm⁻¹, moving the atoms mostly along a, with 61% of its kinetic energy on Cl, 21% on O and 15% on Li. A mode can be low because its atoms are heavy, so these shares needn't show which atom is held most loosely.", "At 600 K its phonons are strongly damped. Heat then also shifts their frequencies, which is left out, and can change the value by a third or more. The widths and the four-phonon share may be too high, and the conductivity too low, since the crystal has stiff bonds, with phonons up to 3558 cm⁻¹, and where such bonds swing, as in a molecular ion, this method can overstate four-phonon scattering. Hydrogen's zero-point motion is large, and its effect on the force constants is left out. In our test, r²SCAN gave LiH 1.5 times its measured conductivity, and NaH 3 times a pressed pellet's.", "A separate calculation of its harmonic spectrum, by frozen waves, found no imaginary mode at its own wavevectors."]}, "run_times": {"this_property": ["Drawing of randomly displaced supercells: 2 s on 4 vCPUs (Intel Xeon).", "r²SCAN single point, 70 runs: from 4 s (60 atoms, 2×2×2 k-mesh) to 12 s (100 atoms, 6 k-points) on 16 vCPUs (AMD EPYC), summing to 8.4 min.", "r²SCAN single point, 4 runs (60 atoms, 6 k-points): 13 to 14 s each on 4 vCPUs (AMD EPYC), summing to 53 s.", "r²SCAN DFPT permittivity and Born charges with their ground state (20 atoms, 36 k-points, further k-points of its own for the field's response): 9 s on 16 vCPUs (AMD EPYC).", "phono3py and FourPhonon, phonon Boltzmann transport with three-phonon scattering and randomly sampled four-phonon processes, after a fit of force constants to given forces (20 atoms, 250 three-phonon q-points): 3.6 min on 16 vCPUs (AMD EPYC).", "Together these used 3.3 vCPU-hours."]}}